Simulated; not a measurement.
{"series": "Monolayers with SH on the site of an anion", "what_changes": "the host", "about": "These values are gathered from the members' own records, and the series may have further members that aren't given here. A pair of members is compared in the methods that have both. The methods disagree on it if two put it in opposite orders, each by more than any stated margin, and it's otherwise too close to tell if one is within that margin. Signs are counted likewise. A percentage is null where the mean size is within the margin. Agreement between methods doesn't show that they're right.", "quantities": [{"quantity": "the neutral defect's formation energy, with every element from its own phase, in eV", "methods_and_checks": ["Plane-wave DFT, of single defects or pairs in free-standing monolayers, in cells of 72 to 252 sites at Γ, with no spin–orbit coupling. Each charge's lowest shape and spin was searched for, and charged cells are corrected to a lone defect. HSE06, r²SCAN+rVV10 and rev-vdW-DF2 are relaxed on their own lattices. The screened hybrid, whose exact exchange follows the sheet's screening, is a single point on HSE06's structure. X_Y is X on a site of Y, v a vacancy, ad an adatom and i an interstitial. The levels missed their lab check, by about 15% of the gap against 12 that were measured on substrates, and ordered those no better than chance. HSE06's type of doping was right in 24 of 26 cases. No formation energy was checked against a measurement."], "members": [{"member": "SH_Se in WSe₂", "HSE06": 1.1, "r²SCAN+rVV10": 0.97, "rev-vdW-DF2": 0.91}, {"member": "SH_Se in MoSe₂", "HSE06": 1.04, "r²SCAN+rVV10": 0.94, "rev-vdW-DF2": 0.9}, {"member": "SH_Te in MoTe₂", "HSE06": -0.12, "r²SCAN+rVV10": -0.19, "rev-vdW-DF2": -0.14}, {"member": "SH_N in h-BN", "HSE06": 3.28, "r²SCAN+rVV10": 3.35, "rev-vdW-DF2": 3.27}, {"member": "SH_Se in InSe", "note": "A carrier spreads over the cell, so this value depends on the cell's size. In r²SCAN+rVV10 it moves by +0.01 eV from Γ to the zone's boundary. At the charge 0, r²SCAN+rVV10 has another shape or spin than HSE06, and rev-vdW-DF2 starts from that. In that shape the group has parted.", "HSE06": 1.5, "r²SCAN+rVV10": 1.43, "rev-vdW-DF2": 1.41}, {"member": "SH_Se in HfSe₂", "note": "A carrier spreads over the cell, so this value depends on the cell's size. In r²SCAN+rVV10 it moves by +0.11 eV from Γ to the zone's boundary.", "HSE06": 0.72, "r²SCAN+rVV10": 0.57, "rev-vdW-DF2": 0.36}, {"member": "SH_Se in ZrSe₂", "note": "A carrier spreads over the cell, so this value depends on the cell's size. In r²SCAN+rVV10 it moves by +0.12 eV from Γ to the zone's boundary.", "HSE06": 0.5, "r²SCAN+rVV10": 0.35, "rev-vdW-DF2": 0.16}, {"member": "SH_Se in PtSe₂", "HSE06": 0.73, "r²SCAN+rVV10": 0.7, "rev-vdW-DF2": 0.7}, {"member": "SH_Se in SnSe₂", "note": "A carrier spreads over the cell, so this value depends on the cell's size. In r²SCAN+rVV10 it moves by +0.17 eV from Γ to the zone's boundary.", "HSE06": 0.47, "r²SCAN+rVV10": 0.35, "rev-vdW-DF2": 0.09}, {"member": "SH_Se in PdSe₂", "note": "At the charge 0, r²SCAN+rVV10 has another shape or spin than HSE06, and rev-vdW-DF2 starts from that.", "HSE06": 0.87, "r²SCAN+rVV10": 0.71, "rev-vdW-DF2": 0.7}, {"member": "SH_Se in GaSe", "HSE06": 1.55, "r²SCAN+rVV10": 1.36, "rev-vdW-DF2": 1.34}, {"member": "SH_Te in GaTe", "HSE06": 0.97, "r²SCAN+rVV10": 0.83, "rev-vdW-DF2": 0.64}, {"member": "SH_Se in GeSe", "note": "At the charge 0, r²SCAN+rVV10 has another shape or spin than HSE06, and rev-vdW-DF2 starts from that.", "HSE06": 1.02, "r²SCAN+rVV10": 0.88, "rev-vdW-DF2": 0.89}], "agreement": {"margin": 0.1, "all methods": {"on_each_member's_sign": {"agree": 12, "disagree": 0, "too_close_to_tell": 1}, "on_each_pair's_order": {"agree": 67, "disagree": 0, "too_close_to_tell": 11}}, "r²SCAN+rVV10 against HSE06": {"on_each_member's_sign": {"agree": 13, "disagree": 0}, "on_each_pair's_order": {"agree": 68, "disagree": 0, "too_close_to_tell": 10}, "mean_difference": -0.106, "mean_absolute_difference_as_percent_of_the_mean_size": 11.0, "mean_absolute_difference_in_changes_between_members_as_percent_of_their_mean_size": 9.1}, "rev-vdW-DF2 against HSE06": {"on_each_member's_sign": {"agree": 12, "disagree": 0, "too_close_to_tell": 1}, "on_each_pair's_order": {"agree": 67, "disagree": 0, "too_close_to_tell": 11}, "mean_difference": -0.185, "mean_absolute_difference_as_percent_of_the_mean_size": 17.3, "mean_absolute_difference_in_changes_between_members_as_percent_of_their_mean_size": 19.2}}}, {"quantity": "the (+1/0) level, in eV above the middle of each method's own gap", "methods_and_checks": ["Plane-wave DFT, of single defects or pairs in free-standing monolayers, in cells of 72 to 252 sites at Γ, with no spin–orbit coupling. Each charge's lowest shape and spin was searched for, and charged cells are corrected to a lone defect. HSE06, r²SCAN+rVV10 and rev-vdW-DF2 are relaxed on their own lattices. The screened hybrid, whose exact exchange follows the sheet's screening, is a single point on HSE06's structure. X_Y is X on a site of Y, v a vacancy, ad an adatom and i an interstitial. The levels missed their lab check, by about 15% of the gap against 12 that were measured on substrates, and ordered those no better than chance. HSE06's type of doping was right in 24 of 26 cases. No formation energy was checked against a measurement."], "members": [{"member": "SH_Se in WSe₂", "note": "HSE06's gap is 2.08 eV.", "HSE06": 0.21, "screened hybrid": 0.24, "r²SCAN+rVV10": 0.23, "rev-vdW-DF2": 0.21}, {"member": "SH_Se in MoSe₂", "note": "HSE06's gap is 1.98 eV.", "HSE06": 0.21, "screened hybrid": 0.26, "r²SCAN+rVV10": 0.25, "rev-vdW-DF2": 0.24}, {"member": "SH_Te in MoTe₂", "note": "HSE06's gap is 1.57 eV.", "HSE06": 0.02, "screened hybrid": 0.12, "r²SCAN+rVV10": 0.11, "rev-vdW-DF2": 0.21}, {"member": "SH_N in h-BN", "note": "HSE06's gap is 5.67 eV.", "HSE06": -3.14, "screened hybrid": -3.08, "r²SCAN+rVV10": -3.1, "rev-vdW-DF2": -2.7}, {"member": "SH_Se in InSe", "note": "HSE06's gap is 2.27 eV. A carrier spreads over the cell, so this is a shallow, band-like level whose depth is mostly set by the cell's size, above all in the screened hybrid. In r²SCAN+rVV10 it moves by +0.00 eV from Γ to the zone's boundary. At the charge 0, r²SCAN+rVV10 has another shape or spin than HSE06, and rev-vdW-DF2 starts from that. In that shape the group has parted. In HSE06 the charge 0 is never the lowest (negative U).", "HSE06": 0.75, "screened hybrid": 0.84}, {"member": "SH_Se in HfSe₂", "note": "HSE06's gap is 1.36 eV. A carrier spreads over the cell, so this is a shallow, band-like level whose depth is mostly set by the cell's size, above all in the screened hybrid. In r²SCAN+rVV10 it moves by +0.08 eV from Γ to the zone's boundary.", "HSE06": 0.42, "screened hybrid": 0.43, "r²SCAN+rVV10": 0.25, "rev-vdW-DF2": 0.08}, {"member": "SH_Se in ZrSe₂", "note": "HSE06's gap is 1.21 eV. A carrier spreads over the cell, so this is a shallow, band-like level whose depth is mostly set by the cell's size, above all in the screened hybrid. In r²SCAN+rVV10 it moves by +0.07 eV from Γ to the zone's boundary.", "HSE06": 0.39, "screened hybrid": 0.37, "r²SCAN+rVV10": 0.24, "rev-vdW-DF2": 0.06}, {"member": "SH_Se in PtSe₂", "note": "HSE06's gap is 1.98 eV.", "HSE06": -0.02, "screened hybrid": 0.0, "r²SCAN+rVV10": -0.02, "rev-vdW-DF2": 0.02}, {"member": "SH_Se in SnSe₂", "note": "HSE06's gap is 1.52 eV. A carrier spreads over the cell, so this is a shallow, band-like level whose depth is mostly set by the cell's size, above all in the screened hybrid. In r²SCAN+rVV10 it moves by +0.15 eV from Γ to the zone's boundary.", "HSE06": 0.41, "screened hybrid": 0.44, "r²SCAN+rVV10": 0.22, "rev-vdW-DF2": 0.04}, {"member": "SH_Se in PdSe₂", "note": "HSE06's gap is 2.21 eV. At the charge 0, r²SCAN+rVV10 has another shape or spin than HSE06, and rev-vdW-DF2 starts from that.", "HSE06": -0.24, "screened hybrid": -0.31, "r²SCAN+rVV10": -0.39, "rev-vdW-DF2": -0.34}, {"member": "SH_Se in GaSe", "note": "HSE06's gap is 2.85 eV. In HSE06 the charge 0 is never the lowest (negative U).", "HSE06": 0.5, "screened hybrid": 0.42, "r²SCAN+rVV10": 0.24, "rev-vdW-DF2": 0.45}, {"member": "SH_Te in GaTe", "note": "HSE06's gap is 2.17 eV. In HSE06 the charge 0 is never the lowest (negative U).", "HSE06": 0.31, "screened hybrid": 0.31, "r²SCAN+rVV10": 0.22, "rev-vdW-DF2": 0.12}, {"member": "SH_Se in GeSe", "note": "HSE06's gap is 1.91 eV. At the charge 0, r²SCAN+rVV10 has another shape or spin than HSE06, and rev-vdW-DF2 starts from that. In HSE06 the charge 0 is never the lowest (negative U).", "HSE06": 0.25, "screened hybrid": 0.17, "r²SCAN+rVV10": 0.12, "rev-vdW-DF2": -0.1}]}, {"quantity": "the (0/-1) level, in eV above the middle of each method's own gap", "methods_and_checks": ["Plane-wave DFT, of single defects or pairs in free-standing monolayers, in cells of 72 to 252 sites at Γ, with no spin–orbit coupling. Each charge's lowest shape and spin was searched for, and charged cells are corrected to a lone defect. HSE06, r²SCAN+rVV10 and rev-vdW-DF2 are relaxed on their own lattices. The screened hybrid, whose exact exchange follows the sheet's screening, is a single point on HSE06's structure. X_Y is X on a site of Y, v a vacancy, ad an adatom and i an interstitial. The levels missed their lab check, by about 15% of the gap against 12 that were measured on substrates, and ordered those no better than chance. HSE06's type of doping was right in 24 of 26 cases. No formation energy was checked against a measurement."], "members": [{"member": "SH_Se in WSe₂", "note": "HSE06's gap is 2.08 eV.", "HSE06": 1.18, "screened hybrid": 1.17, "r²SCAN+rVV10": 1.1, "rev-vdW-DF2": 0.93}, {"member": "SH_Se in MoSe₂", "note": "HSE06's gap is 1.98 eV.", "HSE06": 1.04, "screened hybrid": 1.08, "r²SCAN+rVV10": 1.02, "rev-vdW-DF2": 0.99}, {"member": "SH_Te in MoTe₂", "note": "HSE06's gap is 1.57 eV.", "HSE06": 0.56, "screened hybrid": 0.67, "r²SCAN+rVV10": 0.67, "rev-vdW-DF2": 0.76}, {"member": "SH_N in h-BN", "note": "HSE06's gap is 5.67 eV.", "HSE06": 3.14, "screened hybrid": 3.41, "r²SCAN+rVV10": 2.77, "rev-vdW-DF2": 2.82}, {"member": "SH_Se in InSe", "note": "HSE06's gap is 2.27 eV. A carrier spreads over the cell at one of the two charges, so this value depends on the cell's size. In r²SCAN+rVV10 it moves by +0.01 eV from Γ to the zone's boundary. In HSE06 at the charge -1 the group has parted, so this level includes breaking its bond. At the charge 0, r²SCAN+rVV10 has another shape or spin than HSE06, and rev-vdW-DF2 starts from that. In that shape the group has parted. In HSE06 the charge 0 is never the lowest (negative U).", "HSE06": 0.35, "screened hybrid": 0.15, "r²SCAN+rVV10": 0.14, "rev-vdW-DF2": 0.27}, {"member": "SH_Se in HfSe₂", "note": "HSE06's gap is 1.36 eV. A carrier spreads over the cell at one of the two charges, so this value depends on the cell's size. In r²SCAN+rVV10 it moves by -0.04 eV from Γ to the zone's boundary. In HSE06 at the charge -1 the group has parted, so this level includes breaking its bond.", "HSE06": 0.58, "screened hybrid": 0.47, "r²SCAN+rVV10": 0.58, "rev-vdW-DF2": 0.56}, {"member": "SH_Se in ZrSe₂", "note": "HSE06's gap is 1.21 eV. A carrier spreads over the cell at one of the two charges, so this value depends on the cell's size. In r²SCAN+rVV10 it moves by -0.04 eV from Γ to the zone's boundary. In HSE06 at the charge -1 the group has parted, so this level includes breaking its bond. At the charge -1 the carrier is lower when spread over the cell in HSE06 and r²SCAN+rVV10, where a higher state that holds it is counted.", "HSE06": 0.72, "screened hybrid": 0.67, "r²SCAN+rVV10": 0.76, "rev-vdW-DF2": 0.7}, {"member": "SH_Se in PtSe₂", "note": "HSE06's gap is 1.98 eV.", "HSE06": 0.58, "screened hybrid": 0.56, "r²SCAN+rVV10": 0.5, "rev-vdW-DF2": 0.43}, {"member": "SH_Se in SnSe₂", "note": "HSE06's gap is 1.52 eV. A carrier spreads over the cell at one of the two charges, so this value depends on the cell's size.", "HSE06": 0.88, "screened hybrid": 0.89}, {"member": "SH_Se in PdSe₂", "note": "HSE06's gap is 2.21 eV. At the charge 0, r²SCAN+rVV10 has another shape or spin than HSE06, and rev-vdW-DF2 starts from that.", "HSE06": 0.34, "screened hybrid": 0.31, "r²SCAN+rVV10": 0.27, "rev-vdW-DF2": 0.24}, {"member": "SH_Se in GaSe", "note": "HSE06's gap is 2.85 eV. In HSE06 the charge 0 is never the lowest (negative U).", "HSE06": -0.1, "screened hybrid": -0.1, "r²SCAN+rVV10": -0.16, "rev-vdW-DF2": 0.03}, {"member": "SH_Te in GaTe", "note": "HSE06's gap is 2.17 eV. In HSE06 the charge 0 is never the lowest (negative U).", "HSE06": -0.1, "screened hybrid": -0.17, "r²SCAN+rVV10": -0.15, "rev-vdW-DF2": 0.09}, {"member": "SH_Se in GeSe", "note": "HSE06's gap is 1.91 eV. At the charge 0, r²SCAN+rVV10 has another shape or spin than HSE06, and rev-vdW-DF2 starts from that. In HSE06 the charge 0 is never the lowest (negative U).", "HSE06": -0.2, "screened hybrid": -0.18, "r²SCAN+rVV10": -0.06, "rev-vdW-DF2": 0.09}], "agreement": {"margin": 0.1, "all methods": {"on_each_member's_sign": {"agree": 10, "disagree": 0, "too_close_to_tell": 3}, "on_each_pair's_order": {"agree": 69, "disagree": 0, "too_close_to_tell": 9}}, "screened hybrid against HSE06": {"on_each_member's_sign": {"agree": 11, "disagree": 0, "too_close_to_tell": 2}, "on_each_pair's_order": {"agree": 69, "disagree": 0, "too_close_to_tell": 9}, "mean_difference": -0.00308, "mean_absolute_difference_as_percent_of_the_mean_size": 9.6, "mean_absolute_difference_in_changes_between_members_as_percent_of_their_mean_size": 14.0}, "r²SCAN+rVV10 against HSE06": {"on_each_member's_sign": {"agree": 9, "disagree": 0, "too_close_to_tell": 3}, "on_each_pair's_order": {"agree": 57, "disagree": 0, "too_close_to_tell": 9}, "mean_difference": -0.0542, "mean_absolute_difference_as_percent_of_the_mean_size": 13.8, "mean_absolute_difference_in_changes_between_members_as_percent_of_their_mean_size": 16.8}, "rev-vdW-DF2 against HSE06": {"on_each_member's_sign": {"agree": 9, "disagree": 0, "too_close_to_tell": 3}, "on_each_pair's_order": {"agree": 57, "disagree": 0, "too_close_to_tell": 9}, "mean_difference": -0.015, "mean_absolute_difference_as_percent_of_the_mean_size": 20.2, "mean_absolute_difference_in_changes_between_members_as_percent_of_their_mean_size": 24.6}}}]}